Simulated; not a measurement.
{"material": "amorphous SiO₂/largely crystalline HfO₂ with an oxide layer of 75% Ta and 25% Ca", "family": "dipole layers between amorphous silica and largely crystalline hafnia", "design": {"dopant": "Ca", "codopant": "Ta", "share": 75}, "added_cations_1e14_per_cm2": {"Ca": 1.81, "Ta": 5.44}, "method": "Learned potentials made this structure. NEP89 quenched the two films, and PET-MAD relaxed them, and then, with every mass set to 25 u, melted the middle of the stack at 5000 K, held it at 3200 K for 4.5 ps, cooled it to 1400 K in 9 ps and then to 100 K, and relaxed it. r²SCAN at 500 eV (PAW, Γ point, dipole correction) then relaxed it for up to 12 steps, towards 0.12 eV/Å. Atoms tagged 0 stayed where the potentials put them, and those tagged 2 moved as one body. The undoped stacks' and crystalline oxides' values were calculated beforehand in the DFT code, with the same PAW files. A threshold shift is the vacuum step of a blank, which is the same stack with a layer of HfO₂, less this stack's.", "check_against_measurements": "This method missed its check: for six elements, differences between mean shifts were 0.32 V off, where 0.25 was allowed and predicting no change gives 0.44. That supports a large change's direction, and not its size. The other quantities are unchecked. No measured shift was compared for Ca.", "limits": "There is no silicon channel, gate metal or fixed charge, and the layer was put at the interface by hand. The potentials have no explicit long-range electrostatics. PET-MAD's energies favour large dipoles more than r²SCAN's do, so it probably exaggerates differences between layers. The slab's free faces can set its gap. The melt's height is fixed by an assumed volume for each oxide, which the added thickness mostly repeats.", "note": "This is one small glass. Its step scatters from glass to glass by 0.6 to 1.2 V, depending on the layer, so only the mean of many is a prediction. A state's shares are as the DFT code divides it among the atoms, and another division would give other shares.", "zero_of_the_shifts": "The blank only adds HfO₂ to HfO₂, which should shift nothing, yet its vacuum step lies 0.26 ± 0.05 V from that of the stack with no layer, for an unknown cause. So the zero of these shifts is unsure by about that much, and those from the blank were mostly more negative than the measured ones.", "threshold_shift_of_all_cells_V": {"mean": -0.268, "standard_error": 0.07, "cells": 128, "mean_from_the_stack_with_no_layer": -0.003}, "r2SCAN": {"vacuum_step_hafnia_less_silica_eV": -1.482, "slab_gap_eV": 4.296, "highest_filled_state_shares": {"Si": 0.0, "O": 0.94, "Hf": 0.03, "Ca": 0.0, "Ta": 0.03}, "lowest_empty_state_shares": {"Si": 0.01, "O": 0.36, "Hf": 0.12, "Ca": 0.01, "Ta": 0.51}, "threshold_shift_V": 0.089, "largest_force_left_eV_per_angstrom": 0.061, "dopants": {"Ca": {"effective_coordination_number": 4.99, "oxygen_bond_angstrom": 2.344, "share_of_its_oxygens_on_Si": 0.27, "share_of_its_oxygens_on_Hf": 0.45}, "Ta": {"effective_coordination_number": 4.89, "oxygen_bond_angstrom": 1.937, "share_of_its_oxygens_on_Si": 0.26, "share_of_its_oxygens_on_Hf": 0.39}}, "Si_O_Si_bridges": 45, "oxygens_on_one_Si": 6, "O_O_bonds": 0}, "structure_from_the_learned_potentials": {"cell_angstrom": [10.5, 10.5, 29.0], "elements": "Si O O O O O O O O O Si Si O Si O O O O O Si O O Si Si Si O O Si O O O O O Si Si Si Si O O O Si O Si O O Si O Si O O O O O O O Si Si O O Si O Si Si O O Si O O O O O Si Hf Hf O Hf Hf O O O Hf O Hf O O O O O O O O O O O Hf Hf O O O O O O O O O O O Hf O O O Hf O Hf Hf O Hf O O Hf O Hf Hf O O Hf O O Hf O O Hf Hf O Hf O O O Hf O Hf O O Hf Ca Ta O O O O Ca O O O O Ta O O O Ta O Ta O O O O Ta Ta O", "tags": "0100100000001111101000011001101000111101010101101010101100100110000111101112121222122222222111221122211212211212121112121222111221112121111212211111111111111111111111111", "positions_angstrom": [[1.001, 0.464, 6.056], [0.638, 9.135, 9.797], [0.733, 9.462, 5.43], [10.414, 1.648, 5.715], [4.228, 9.62, 12.853], [9.079, 9.995, 8.394], [3.467, 5.588, 7.269], [7.79, 6.24, 5.068], [2.524, 7.428, 5.443], [0.857, 7.606, 7.381], [3.625, 1.691, 6.52], [9.263, 5.832, 5.651], [8.11, 3.297, 12.678], [4.013, 0.189, 11.66], [5.523, 1.603, 18.166], [9.875, 4.993, 11.972], [8.11, 6.71, 11.108], [1.061, 4.887, 7.618], [2.586, 0.922, 11.438], [0.24, 6.236, 8.011], [2.949, 3.075, 7.007], [9.174, 3.035, 7.748], [0.988, 7.881, 5.779], [9.698, 6.362, 11.077], [3.092, 4.8, 10.961], [4.939, 6.402, 5.12], [7.831, 2.153, 5.69], [0.689, 4.162, 12.567], [2.353, 8.36, 11.623], [4.55, 7.909, 7.201], [4.901, 2.144, 9.699], [6.599, 3.22, 7.748], [0.977, 0.293, 7.662], [2.572, 4.368, 7.881], [7.698, 3.533, 11.126], [0.077, 10.399, 8.946], [0.82, 8.832, 11.391], [7.441, 9.067, 10.261], [10.41, 6.859, 5.059], [5.876, 7.73, 12.062], [3.802, 6.824, 6.236], [7.845, 2.297, 10.03], [9.294, 2.764, 6.124], [8.099, 4.58, 9.831], [5.089, 1.95, 5.852], [6.835, 7.631, 10.762], [2.873, 4.304, 9.441], [7.906, 3.385, 8.725], [1.726, 5.065, 11.718], [3.947, 0.714, 7.754], [5.083, 1.369, 12.156], [9.305, 6.053, 7.275], [0.267, 1.16, 9.979], [6.349, 5.993, 7.23], [10.361, 7.632, 11.858], [4.98, 2.713, 11.215], [7.565, 9.588, 8.724], [6.233, 4.165, 5.294], [0.472, 10.245, 12.167], [6.339, 5.727, 5.624], [6.504, 0.295, 8.498], [4.993, 0.677, 8.995], [0.961, 1.146, 11.457], [2.498, 0.951, 5.609], [7.126, 8.416, 7.705], [6.422, 2.822, 6.161], [9.533, 4.225, 5.399], [10.438, 6.303, 9.61], [5.875, 7.121, 9.533], [3.677, 3.495, 11.697], [4.509, 10.147, 10.189], [5.906, 7.376, 7.936], [1.749, 3.011, 19.782], [8.721, 2.757, 19.847], [8.741, 6.256, 17.063], [8.782, 7.085, 23.513], [5.075, 8.264, 19.709], [1.778, 8.339, 21.928], [3.282, 7.114, 19.553], [1.781, 0.364, 22.123], [3.531, 9.751, 22.412], [5.28, 8.339, 21.93], [7.115, 5.286, 18.146], [0.034, 5.935, 23.936], [3.531, 3.128, 23.883], [8.781, 5.612, 22.126], [0.031, 8.375, 23.885], [5.279, 3.088, 21.927], [7.027, 3.127, 23.882], [7.03, 8.377, 23.888], [3.532, 0.688, 23.937], [3.512, 6.872, 13.945], [3.668, 4.268, 20.237], [8.215, 0.142, 14.102], [3.531, 4.5, 22.412], [0.031, 9.75, 22.414], [0.483, 5.265, 16.536], [5.606, 6.613, 18.62], [0.032, 3.127, 23.881], [7.03, 0.688, 23.941], [1.781, 3.09, 21.927], [7.018, 9.204, 20.069], [10.365, 4.279, 20.302], [3.532, 5.937, 23.939], [3.095, 6.623, 16.72], [8.78, 8.339, 21.93], [5.283, 0.364, 22.122], [0.073, 0.422, 18.437], [6.929, 4.201, 20.069], [5.28, 5.614, 22.123], [8.781, 3.986, 18.246], [7.03, 9.75, 22.416], [0.05, 9.595, 20.26], [1.782, 7.084, 23.51], [5.325, 2.853, 19.799], [1.678, 4.746, 18.739], [6.986, 0.223, 18.524], [8.78, 0.363, 22.127], [3.545, 9.512, 20.38], [5.282, 1.835, 23.51], [8.334, 6.405, 19.45], [8.781, 1.835, 23.512], [5.28, 7.085, 23.512], [7.029, 5.938, 23.936], [0.086, 1.777, 20.002], [3.575, 0.725, 17.992], [5.014, 9.638, 18.268], [0.032, 0.688, 23.937], [1.782, 1.837, 23.51], [6.671, 4.504, 16.148], [0.299, 7.256, 19.226], [1.843, 8.503, 19.792], [7.029, 4.501, 22.412], [6.98, 1.594, 20.186], [0.032, 4.5, 22.411], [3.942, 1.681, 16.181], [1.6, 1.875, 17.979], [1.926, 9.816, 18.261], [8.951, 8.228, 19.75], [1.784, 5.615, 22.12], [10.226, 5.437, 18.526], [3.527, 8.378, 23.882], [8.78, 3.089, 21.928], [3.559, 5.459, 18.374], [0.766, 2.812, 15.996], [2.484, 5.634, 15.28], [9.26, 8.29, 15.367], [7.082, 10.404, 16.461], [1.006, 6.78, 14.676], [8.941, 9.381, 18.129], [5.967, 0.4, 14.313], [6.113, 3.829, 11.336], [3.93, 6.152, 11.148], [1.157, 4.178, 14.124], [0.607, 2.566, 12.148], [7.738, 3.706, 14.582], [5.128, 4.113, 18.002], [8.703, 1.348, 18.366], [2.955, 4.115, 16.637], [9.769, 6.46, 15.444], [6.093, 2.587, 14.704], [8.8, 10.095, 15.704], [8.609, 5.465, 14.384], [4.147, 4.546, 14.655], [9.035, 2.846, 15.394], [10.338, 0.527, 16.339], [3.954, 7.63, 12.373], [4.808, 3.442, 16.006], [3.48, 1.779, 19.706]]}, "structure_after_r2SCAN": {"cell_angstrom": [10.5, 10.5, 29.0], "elements": "Si O O O O O O O O O Si Si O Si O O O O O Si O O Si Si Si O O Si O O O O O Si Si Si Si O O O Si O Si O O Si O Si O O O O O O O Si Si O O Si O Si Si O O Si O O O O O Si Hf Hf O Hf Hf O O O Hf O Hf O O O O O O O O O O O Hf Hf O O O O O O O O O O O Hf O O O Hf O Hf Hf O Hf O O Hf O Hf Hf O O Hf O O Hf O O Hf Hf O Hf O O O Hf O Hf O O Hf Ca Ta O O O O Ca O O O O Ta O O O Ta O Ta O O O O Ta Ta O", "tags": "0100100000001111101000011001101000111101010101101010101100100110000111101112121222122222222111221122211212211212121112121222111221112121111212211111111111111111111111111", "positions_angstrom": [[1.001, 0.464, 6.056], [0.621, 9.149, 9.769], [0.733, 9.462, 5.43], [10.414, 1.648, 5.715], [4.119, 9.66, 12.795], [9.079, 9.995, 8.394], [3.467, 5.588, 7.269], [7.79, 6.24, 5.068], [2.524, 7.428, 5.443], [0.857, 7.606, 7.381], [3.625, 1.691, 6.52], [9.263, 5.832, 5.651], [8.09, 3.267, 12.613], [3.94, 0.212, 11.589], [5.245, 1.789, 17.802], [9.802, 5.004, 11.888], [8.041, 6.715, 11.082], [1.061, 4.887, 7.618], [2.524, 0.946, 11.348], [0.24, 6.236, 8.011], [2.949, 3.075, 7.007], [9.174, 3.035, 7.748], [0.988, 7.881, 5.779], [9.627, 6.389, 11.029], [3.067, 4.803, 10.938], [4.939, 6.402, 5.12], [7.831, 2.153, 5.69], [0.608, 4.174, 12.444], [2.29, 8.352, 11.55], [4.55, 7.909, 7.201], [4.892, 2.153, 9.667], [6.599, 3.22, 7.748], [0.977, 0.293, 7.662], [2.572, 4.368, 7.881], [7.654, 3.524, 11.089], [0.061, 10.408, 8.927], [0.763, 8.843, 11.359], [7.427, 9.086, 10.263], [10.41, 6.859, 5.059], [5.83, 7.792, 12.055], [3.802, 6.824, 6.236], [7.819, 2.289, 10.006], [9.294, 2.764, 6.124], [8.065, 4.586, 9.817], [5.089, 1.95, 5.852], [6.79, 7.667, 10.76], [2.898, 4.284, 9.426], [7.906, 3.385, 8.725], [1.658, 5.061, 11.606], [3.947, 0.714, 7.754], [5.014, 1.377, 12.092], [9.305, 6.053, 7.275], [0.2, 1.177, 9.944], [6.349, 5.993, 7.23], [10.273, 7.665, 11.806], [4.933, 2.733, 11.177], [7.565, 9.588, 8.724], [6.233, 4.165, 5.294], [0.436, 10.256, 12.14], [6.339, 5.727, 5.624], [6.504, 0.295, 8.498], [4.995, 0.68, 8.981], [0.901, 1.153, 11.41], [2.498, 0.951, 5.609], [7.126, 8.416, 7.705], [6.422, 2.822, 6.161], [9.533, 4.225, 5.399], [10.406, 6.324, 9.591], [5.836, 7.149, 9.532], [3.634, 3.502, 11.69], [4.479, 10.144, 10.153], [5.906, 7.376, 7.936], [1.459, 3.178, 19.469], [8.434, 2.912, 19.532], [8.48, 6.423, 16.763], [8.481, 7.256, 23.183], [4.781, 8.441, 19.398], [1.478, 8.51, 21.599], [3.005, 7.278, 19.296], [1.481, 0.536, 21.793], [3.23, 9.922, 22.082], [4.98, 8.51, 21.601], [6.837, 5.466, 17.87], [-0.266, 6.106, 23.606], [3.23, 3.299, 23.554], [8.481, 5.784, 21.797], [-0.27, 8.546, 23.555], [4.979, 3.26, 21.597], [6.726, 3.298, 23.553], [6.73, 8.549, 23.558], [3.232, 0.859, 23.607], [3.387, 6.985, 13.887], [3.384, 4.428, 19.935], [8.017, 0.279, 13.893], [3.231, 4.671, 22.082], [-0.27, 9.921, 22.085], [0.214, 5.388, 16.266], [5.307, 6.787, 18.323], [-0.269, 3.298, 23.552], [6.73, 0.859, 23.612], [1.481, 3.261, 21.597], [6.734, 9.378, 19.726], [10.067, 4.432, 19.984], [3.231, 6.108, 23.61], [2.74, 6.779, 16.524], [8.48, 8.51, 21.601], [4.982, 0.535, 21.793], [-0.202, 0.568, 18.151], [6.64, 4.377, 19.784], [4.979, 5.785, 21.794], [8.479, 4.153, 17.961], [6.73, 9.921, 22.087], [-0.242, 9.762, 19.936], [1.482, 7.256, 23.181], [5.044, 3.013, 19.487], [1.399, 4.93, 18.485], [6.68, 0.397, 18.196], [8.48, 0.534, 21.798], [3.245, 9.699, 20.044], [4.981, 2.006, 23.181], [8.049, 6.58, 19.149], [8.48, 2.007, 23.182], [4.98, 7.256, 23.183], [6.729, 6.11, 23.607], [-0.206, 1.938, 19.698], [3.271, 0.865, 17.693], [4.724, 9.805, 17.949], [-0.269, 0.859, 23.608], [1.482, 2.008, 23.18], [6.408, 4.647, 15.899], [0.003, 7.425, 18.91], [1.554, 8.649, 19.474], [6.729, 4.672, 22.082], [6.676, 1.756, 19.862], [-0.268, 4.672, 22.082], [3.616, 1.794, 15.884], [1.322, 2.017, 17.705], [1.638, 9.957, 17.945], [8.666, 8.396, 19.421], [1.483, 5.786, 21.791], [9.949, 5.6, 18.223], [3.226, 8.55, 23.552], [8.48, 3.26, 21.599], [3.301, 5.621, 18.125], [0.563, 2.856, 15.726], [2.242, 5.738, 15.074], [9.066, 8.401, 15.018], [6.831, 10.467, 16.185], [0.784, 6.827, 14.371], [8.711, 9.513, 17.772], [5.758, 0.463, 14.181], [6.073, 3.836, 11.318], [3.898, 6.154, 11.134], [1.054, 4.228, 13.994], [0.54, 2.571, 12.094], [7.53, 3.776, 14.441], [4.882, 4.284, 17.744], [8.421, 1.486, 18.058], [2.722, 4.241, 16.442], [9.522, 6.562, 15.15], [5.883, 2.665, 14.538], [8.596, 10.175, 15.473], [8.352, 5.546, 14.13], [3.914, 4.635, 14.44], [8.796, 2.968, 15.341], [10.13, 0.636, 16.051], [3.896, 7.669, 12.308], [4.56, 3.543, 15.791], [3.213, 1.957, 19.382]]}, "run_times": ["melt and quench of 2 cells with the learned potential PET-MAD, 64 runs (169 atoms): 2,121 to 4,996 s each on 4 vCPUs (AMD EPYC, Intel Xeon).", "r²SCAN relaxation, 128 runs (169 atoms): 104 to 1,045 s each on 16 vCPUs (AMD EPYC, Intel Xeon).", "HSE06 single point, 4 runs (169 atoms): 406 to 755 s each on 16 vCPUs (AMD EPYC)."]}